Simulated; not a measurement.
{"title": "the first reaction of H• near the Ge–Ge back bond of (*Ge)(*Si)(*SiF)GeF, on Si₀.₅Ge₀.₅(100)-(2×1), with one F on each dimer atom, at site 5", "sort": "an etchant's first reaction at a bond", "process": "chemical etching, by neutral molecules or atoms in a vacuum, with no ions, light or solvent", "equation": "the surface + H(g) → H (on its neighbour Ge46), with the surface's Ge38–Ge46 parted", "notation": "A star marks an atom that is bound to the rest of the solid, a dot a dangling bond, and (g) one molecule or atom in the gas.", "surface": "Si₀.₅Ge₀.₅(100)-(2×1), with one F on each dimer atom. It was made from the H-ended face, with F in place of each H.", "molecules": ["H, hydrogen atom"], "method": {"slab": "The slab was cut from the bulk crystal, with 7 atomic layers and an H-capped back. The lowest 2 layers and their H are held. For this record DFT relaxed all but the 32 held atoms of the slab's 80 (Ge₂₈Si₂₈H₁₆F₈), in a periodic cell of 11.07 by 11.07 Å at 90° (1.22 nm²) that is 25 Å high. The cell's sides and the held atoms' places were set beforehand, with our DFT code, another plane-wave PAW code.", "dft": "Plane-wave PAW DFT in VASP 6.6.1, with a cutoff of 500 eV, a 2×2 mesh of k-points shifted from Γ by 0.5 and 0.5 of a step, Gaussian smearing of 0.01 eV and a dipole correction. Each gas is one molecule in a box, at the same cutoff. The PAW datasets are VASP's F_GW_new, Ge_GW, Ge_d, H_GW and Si, whose projectors are applied in real space on slabs. Of an element's two, the one with the d shell as valence is for its atoms in the bonds that the search named, those that leave, those bound to N, O or F before the step, and a gas's. Structures were converged on r²SCAN+rVV10's own forces, to 0.03 eV/Å unless a doubt says otherwise, by our optimiser, in which a learned potential only chooses the next point. Each energy is then a single point from a fresh start, with its total moment held at a whole number. Where a closed shell on a slab had orbitals that polarise easily, or a narrow gap, a start with opposed moments was tried too, and a triplet if that won, if the gap was narrow or, in r²SCAN+rVV10, if one atom had filled and empty levels close together. A molecule with a small gap was tried at other total moments. Other methods began from r²SCAN+rVV10's moments, and on a slab kept an open shell's total. The lowest state is given, and that search can miss a lower one. The values in HSE06-D3(BJ), rev-vdW-DF2 and RPBE are such single points on r²SCAN+rVV10's structures, and not those methods' own minima or saddles. RPBE has no dispersion term, so can put a state that dispersion binds, as it does a large adsorbed molecule, far too high. Short launches in RPBE start each run, seed its spins, and print the charges of r²SCAN+rVV10's orbitals, which they then hold still. Their energies and forces, of which VASP can warn, aren't used. HSE06's exact exchange is on VASP's coarser grid (PRECFOCK = Fast), which by an estimate puts about 1% of such cases off by 0.02 to 0.05 eV, or over 10% of a small value.", "search": "Paths were searched with the potential PET-MAD (PET-MAD-S 1.6, learned from r²SCAN without spin), with D3(BJ) added. From 2 choices of reacting atoms it relaxed 80 poses with the bonds half made, tried to climb from 4 of them to saddles, and drove the bonds from 10 other starts, and found 5 paths, repeats included. The choices were of these sorts: at the reacting atom; at its neighbour. One of the lowest paths was then tried in DFT. A lower path, or another reaction altogether, may exist. Any barrier between the gas and the path's start wasn't searched for in DFT. Beside those counts, a second search from 24 new starts, with another learned potential, offered DFT no further path. Paths that begin after some other reaction were refused.", "clusters": "A value “on a cluster” is the slab's in HSE06-D3(BJ), plus the named method's less HSE06-D3(BJ)'s on H19Ge6Si4, which is cut from each structure around the reacting atoms, with H on its 18 cut bonds. A gas is its own cluster. Those runs are PySCF's, all-electron and scalar-relativistic (X2C), with density fitting and no counterpoise correction. The functionals are in x2c-TZVPPall with added diffuse functions, and the VV10 and rVV10 terms are evaluated on densities that were converged without them. Whatever the cluster leaves out, such as most of a molecule's binding by dispersion, stays the hybrid's. As a test of the cut, the change from r²SCAN+rVV10 to HSE06-D3(BJ) in the reaction energy differs by 0.04 eV between cluster and slab, or 4% of that value. In six steps of deposition, ωB97M-V's values on a cluster lay a mean 0.07 eV (6%) from its values on the whole slab in our DFT code, mostly binding more, and 0.19 eV (25%) for one adsorption.", "zero_point_terms": "They are harmonic, from the vibrations of 6 atoms at and around the reacting bonds, with all the others held. DFT's are from central differences of 0.03 Å, which soften the turning of an X–H, so that a free H₂'s or HF's reads up to about 200i cm⁻¹. "}, "known_errors": ["For five abstractions of H from silanes and germane by H or Br atoms in the gas, whose measured activation energies are 0.03 to 0.22 eV, r²SCAN+rVV10 and HSE06-D3(BJ) gave no barrier, and CCSD(T) on r²SCAN+rVV10's paths was 67% too low, so all missed our mark. The highest step of one atom's removal didn't predict the measured activation energies of eight whole etches of Si and SiO₂, and missed our mark. Three of those, all by halogens or their atoms, had a stage for which no path to a stable product was found, and the other five were off by 0.8 eV on average (about 80%). These checks, and any counts of repeated searches, are from calculations in our DFT code, another code. The quickest 26 of 28 steps that were searched afresh in both codes had the same sort of outcome, though in one a search found only a part of the path. Their r²SCAN+rVV10 barriers and other energies differed by a mean 0.018 eV (under 2%), and by at most 0.05 eV but for two reaction energies (0.13 and 0.28 eV), whose searches probably found different products. The other 2 weren't compared.", "In a random 44 steps with a whole barrier, a harder search from another seed moved that by a mean 0.04 eV (3%), and lowered no highest saddle by over 0.05 eV, but in two it found only a barrier 0.3 or 0.5 eV (5 or 48%) higher. Of eight with a partial or stray path, it lowered one by 1.05 eV (75% of those barriers' mean). Of 11 with no barrier, it gave a saddle in one. ", "Energies are electronic ones, extrapolated to no smearing, with no zero-point, thermal or entropy terms and no spin–orbit coupling. They hold for this slab and coverage, and the slab's size wasn't varied for this case.", "Only this bond was searched, so the etchant may react more easily at another. "], "doubts": ["Semilocal DFT spreads an unpaired electron too widely, which usually lowers a radical's barriers, and can remove them.", "The alloy is one random arrangement, with each layer half Ge and every dimer Si–Ge, whereas Ge gathers at a real face.", "Some of these results are doubtful; see the notes after them."], "reacting_bonds": {"mechanism_searched": "A search for the cleavage of just this bond found no path from the whole etchant and surface. So this one asked only for the radical's binding to either of its atoms, and the equation tells what followed. A further try then did find a path for that cleavage, which has a record of its own.", "how_the_search_began": "at its neighbour", "bonds_to_form": ["Ge46–H81"]}, "outcome": "No barrier was found along this path. DFT followed it downhill to the reacted state. It starts 0.05 eV below the reactants apart, with the gas's nearest atom 2.7 Å from one of the surface's.", "values": [{"quantity": "barrier from the path's start to its end", "definition": "No saddle was found, in r²SCAN+rVV10. The other methods didn't test that.", "eV": {"r²SCAN+rVV10": 0.0}}, {"quantity": "reaction energy", "definition": "The energy of the path's end less that of the reactants apart. It's negative where the step releases energy. The product is the minimum in which this path ends, and may not be the lowest.", "eV": {"r²SCAN+rVV10": -1.09, "HSE06-D3(BJ)": -0.97, "rev-vdW-DF2": -1.24, "RPBE": -1.0, "ωB97M-V on a cluster": -1.05}, "agreement": "The slab's 3 methods with dispersion agree on the sign, and span 0.27 eV, or 25% of r²SCAN+rVV10's value. RPBE, without dispersion, has the same sign as r²SCAN+rVV10.", "zero_point_term_to_add_eV": {"r²SCAN+rVV10": 0.18}}], "states": {"about": "All of these are r²SCAN+rVV10's, unless a key names another method. An atom's number is its place in the cell, and a bonded neighbour is any atom within about 1.3 times the sum of the covalent radii, which at a saddle can be a mere contact. Energies count from the surface before the step, with any arriving gas far away. Stiff vibrations are the harmonic ones above 1300 cm⁻¹, of the atoms around the reacting bonds alone. An atom's moment is that within its Voronoi cell. A slab's gap and edges are those of the whole thin slab at its k-points, surface states and underside included, so they aren't the material's own. Those points omit Γ, so they can overstate even the slab's gap, and serve only to compare states. The dipole is the whole cell's, and is positive where its positive end is on top. Bader's charges are left out where their basins were doubtful, and on a slab with covalent bonds between like atoms, where their signs can mislead. Hirshfeld's are on another scale, and are usually several times smaller. ", "in_order": [{"state": "the surface before the step", "is": "a minimum", "bonded_neighbours_Å": {"Ge46": "Si53 2.37, Ge54 2.43, Ge33 2.45, Ge38 2.45"}, "hirshfeld_charges_e": {"Ge46": -0.01}, "gap_eV": {"r²SCAN+rVV10": 1.41, "HSE06-D3(BJ)": 1.83}, "band_edges_from_the_vacuum_eV": {"r²SCAN+rVV10": {"highest_filled": -7.05, "lowest_empty": -5.64}, "HSE06-D3(BJ)": {"highest_filled": -7.37, "lowest_empty": -5.54}}, "dipole_e_Å": -1.4}, {"state": "the arriving gas", "is": "an atom of H", "bonded_neighbours_Å": {"H81": "none"}, "hirshfeld_charges_e": {"H81": 0.0}, "moments_muB": {"molecule": 1.0, "H81": 1.0}}, {"state": "the path's start", "is": "no minimum, but the point from which DFT's free relaxation began, as the potential's search placed it", "energy_eV": -0.05, "lengths_Å": {"Ge46–H81": 4.17}}, {"state": "the path's end", "is": "a minimum", "energy_eV": -1.09, "lengths_Å": {"Ge46–H81": 1.56}, "stiff_vibrations_per_cm": [1971], "bonded_neighbours_Å": {"Ge46": "H81 1.56, Si53 2.39, Ge54 2.45, Ge33 2.50", "H81": "Ge46 1.56"}, "hirshfeld_charges_e": {"Ge46": 0.04, "H81": -0.04}, "moments_muB": {"cell": 1.0, "Ge38": 0.5}, "gap_eV": {"r²SCAN+rVV10": 0.63, "HSE06-D3(BJ)": 0.94}, "dipole_e_Å": -1.43, "other_bonds_since_the_reactants": "Ge38–Ge46 parted"}]}, "structures": {"about": "Positions in Å of the reacting groups and the atoms that hold them, with the vacuum along +z. The minima and saddles are r²SCAN+rVV10's. The slab is periodic in its plane, so two bonded atoms may be printed a cell apart.", "the path's start": "Ge33 2.72 5.49 12.61; Ge38 -0.01 8.32 12.42; Ge46 1.31 6.95 13.98; Si53 -0.53 6.03 15.16; Ge54 2.26 8.90 15.10; H81 2.02 6.30 18.03", "the path's end": "Ge33 2.69 5.51 12.65; Ge38 -0.01 8.33 12.40; Ge46 1.67 6.59 14.65; Si53 -0.57 5.99 15.25; Ge54 2.26 8.92 15.14; H81 2.50 5.87 15.75"}, "notes_on_the_results": {"doubts": ["By the path's end, Ge38–Ge46 parted too. The search didn't ask for that, and the energies include it."]}, "run_times": ["search for the step's paths with the learned potential PET-MAD and D3(BJ), 2 runs (81 atoms): 1,694 to 2,952 s each on 16 vCPUs (AMD EPYC, Intel Xeon).", "starts for a second search with the learned potential PET-MAD and D3(BJ), 2 runs (81 atoms): 142 to 181 s each on 8 vCPUs (AMD EPYC, Intel Xeon).", "searches for saddles and their ends with a learned potential, and not DFT, 2 runs (81 atoms): 46 s each on one shared H100.", "search for the lowest product with the learned potential PET-MAD and D3(BJ) (81 atoms): 254 s on 16 vCPUs (AMD EPYC).", "single points of a molecule or a capped cluster in HSE06-D3(BJ), ωB97M-V, r²SCAN+rVV10, in a triple-zeta basis, in PySCF, 4 runs (25 to 29 atoms): 317 to 1,027 s each on 16 vCPUs (AMD EPYC, Intel Xeon).", "single points of a molecule or a capped cluster in HSE06-D3(BJ), ωB97M-V, r²SCAN+rVV10, in a triple-zeta basis, in PySCF (1 atoms): 7 s on 8 vCPUs (Intel Xeon).", "search for open lines to the bond with the learned potential PET-MAD and D3(BJ) (81 atoms): 268 s on 16 vCPUs (AMD EPYC).", "first guesses at the step's saddles with the learned potential PET-MAD and D3(BJ) (81 atoms): 177 s on 16 vCPUs (AMD EPYC).", "relaxations with a learned potential, and not DFT (81 atoms): 19 s on one shared H100.", "checks of the proposed structures with the learned potential PET-MAD and D3(BJ) (81 atoms): 17 s on 8 vCPUs (Intel Xeon).", "search for an intact product with the learned potential PET-MAD and D3(BJ) (81 atoms): 372 s on 16 vCPUs (AMD EPYC)."]}